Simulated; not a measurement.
{"formula": "Na6ZnSn2", "space_group": "C2/m", "property": "relaxed structure and formation energy", "method": {"name": "r²SCAN", "program": "dft", "known_error": "On alloys and other crystals with few anions or none in our tests, it missed measured formation enthalpies by 0.05 eV per atom and volumes by 1.5% on average. Its competing phases and elements may have used one too. Put on one zero, their energies agreed within 0.13 meV per atom in nine of ten, but about one magnetic run in fifty ended in another state."}, "notes": ["A learned potential took the relaxation's first steps, and DFT finished it. No distortion of lower symmetry was looked for, except any that an order of spins or orbitals brings, so the crystal may be unstable against one.", "The values with spin–orbit coupling rest on a further run, with no atom moved. All the others leave it out.", "The hull is built from a list of measured and predicted phases of these elements, in the same method. Most of those were relaxed by a learned potential and then loosely by DFT, which in a few left the potential's cell as it was.", "A label such as Na1 counts that element's sites, in the structure's order.", "The formation energy is relative to bcc Na, hcp Zn and grey Sn.", "Our list of phases has no other structure of this formula, so none was compared."], "caution": "Some of these results are doubtful; see the notes after them.", "structure": {"cell": {"a": 10.017, "b": 5.459, "c": 9.329, "beta": 98.34}, "sites": [["Na", "4i", 0.1743, 0, 0.5916], ["Na", "4i", 0.2929, 0, 0.9305], ["Na", "4i", 0.4701, 0, 0.2729], ["Zn", "2a", 0, 0, 0], ["Sn", "4i", 0.145, 0, 0.2496]], "relaxed_in": "r²SCAN", "before_relaxation": {"source": "a measured one from the Crystallography Open Database", "space_group": "C2/m", "cell": {"a": 10.077, "b": 5.473, "c": 9.316, "beta": 98.07}, "sites": [["Na", "4i", 0.1736, 0, 0.5908], ["Na", "4i", 0.2926, 0, 0.9295], ["Na", "4i", 0.4703, 0, 0.2753], ["Zn", "2a", 0, 0, 0], ["Sn", "4i", 0.1447, 0, 0.249]]}}, "values": {"formation_energy_eV_per_atom": -0.227, "energy_above_hull_meV_per_atom": 0, "cohesive_energy_eV_per_atom": 1.83, "band_gap_eV": 0.09, "gap_is_direct": false, "least_direct_gap_eV": 0.47, "density_g_per_cm3": 2.9, "volume_Å3_per_atom": 28.04, "magnetic_order": "none", "formation_energy_with_spin_orbit_eV_per_atom": -0.228, "band_gap_with_spin_orbit_eV": 0.07, "least_direct_gap_with_spin_orbit_eV": 0.46, "dimensions_of_bonding": 3, "is_polar": false, "nearest_neighbours_Å": {"Zn–Sn": 2.56, "Na–Zn": 3.1, "Na–Sn": 3.16}, "neighbours": {"Na1": "4 Sn (1 at 3.16, 2 at 3.48 and 1 at 3.71 Å) and 7 Na at 3.21 to 3.66 Å", "Na2": "3 Zn (1 at 3.10 and 2 at 3.43 Å), 5 Na at 3.19 to 3.42 Å and 3 Sn (2 at 3.31 and 1 at 3.51 Å)", "Na3": "3 Sn (1 at 3.23 and 2 at 3.27 Å), 8 Na (5 at 3.25 to 3.60 and 3 at 4.07 to 4.19 Å) and 2 Zn at 3.77 Å", "Zn": "2 Sn at 2.56 Å (180° apart) and 10 Na (2 at 3.10, 4 at 3.43 and 4 at 3.77 Å)", "Sn": "1 Zn at 2.56 Å and 10 Na at 3.16 to 3.71 Å"}, "lowest_mixture_of_other_formulas": [{"formula": "Na15Sn4", "space_group": "I-43d", "share_of_atoms": 0.596, "formation_energy_eV_per_atom": -0.212, "structure_is_from": "the Materials Project"}, {"formula": "Na2ZnSn", "space_group": "P6_3/mmc", "share_of_atoms": 0.387, "formation_energy_eV_per_atom": -0.236, "structure_is_by_analogy": true}, {"formula": "Na3Zn16", "space_group": "P4/nnc", "share_of_atoms": 0.017, "formation_energy_eV_per_atom": -0.101, "structure_is_by_analogy": true}], "energy_above_that_mixture_meV_per_atom": -8}, "measured": ["Measured at an unlisted temperature: a = 10.077 Å, b = 5.473 Å, c = 9.316 Å and β = 98.07° (Kim et al., Journal of the American Chemical Society, 2009; COD 4101591). The relaxed volume is 0.8% smaller. In the measured cell, the relaxed fractional coordinates put every atom within 0.03 Å of its measured place.", "Measured: volume 28.26 Å³/atom (293 K, diffraction)."], "notes_on_the_results": {"notes": ["With a gap as narrow as this crystal's, r²SCAN can put the wrong valley lowest, as it does in Ge.", "No moments survive from a start with parallel spins.", "The band gap is indirect, from the zone-boundary point k = (0, 0, 0.5) to a point near k = (0, 0.58, 0). The least direct gap lies at Γ. Here k is in the reciprocal axes of the conventional cell.", "In r²SCAN, a gap as narrow as this crystal's is often half the real one, or less."]}, "run_times": {"relaxation_and_ground_state": ["r²SCAN single point, 6 runs (9 atoms): from 6 s (50 k-points, light settings) to 15 s (192 k-points) on 4 vCPUs (AMD EPYC), summing to 59 s.", "r²SCAN relaxation (9 atoms, 72 k-points, 5 steps): 9 s on 16 vCPUs (AMD EPYC).", "r²SCAN single point with band energies (9 atoms, 96 k-points, bands at 161 k-points): 8 s on 16 vCPUs (AMD EPYC).", "r²SCAN single point with band energies, 2 runs (9 atoms, 96 k-points): 11 s (bands at 11 k-points) and 13 s (bands at 44 k-points) on 4 vCPUs (AMD EPYC).", "r²SCAN+SOC single point with band energies (9 atoms, 50 k-points, bands at 11 k-points): 12 s on 16 vCPUs (AMD EPYC).", "Together these used 13 vCPU-minutes."]}}